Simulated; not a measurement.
{"molecule": "RhMe", "what": "The cross section and rate for the ionisation of methylrhodium by electrons, with its polarisability, in the gas", "formula": "CH3Rh", "ligands": {"Me": "methyl"}, "about": "Each species is calculated as one molecule in vacuum, in its lowest form found. Molecules are chosen to fill series, and some have never been made.", "series": ["The ions of MMe, in the gas", "The ions of RhX, in the gas", "The ions of RhMeₙ, in the gas", "The ions of RhMeFₙ, in the gas", "The ions of RhMeClₙ, in the gas", "The ions of RhMe(CO)ₙ, in the gas"], "method": {"structure": "The lowest form found of the neutral, a triplet, from starts that the learned potential OrbMol-v2 proposed. It was relaxed in ωB97X-D3(BJ), in PySCF.", "cross_section": "The binary-encounter-Bethe (BEB) model of Kim and Rudd (Phys. Rev. A 50, 3954), a formula with no fitted constant, on the binding and kinetic energies of Hartree–Fock orbitals from PySCF 2.15.1. Those are in def2-TZVP. The level with the largest share (93%) of the orbital that ωB97X-D3(BJ)'s ion lacks is moved to ωB97M-V's vertical ionisation energy, as is any that lies above that, and the others keep Hartree–Fock's energies, which are often too deep. The rates depend strongly on those levels, so they're rougher than the peak. It's the total over all the ions that a collision gives, but leaves out excitation followed by autoionisation. Orbitals of like energies are listed together. Atoms beyond Ne have that basis uncontracted, and SBKJC core potentials, after Huo and Kim (Chem. Phys. Lett. 319, 576). Ionisation from those cores is left out.", "on_G₀W₀'s_levels": "The same sum, on ωB97X-D3(BJ)'s orbitals in that basis, with their binding energies from PySCF's G₀W₀ (density-fitted, by analytic continuation), and with no level moved. Each estimates a band of the photoelectron spectrum, without spin–orbit coupling, though beyond about 20 eV a real band often breaks up into satellites. Levels that DFT puts deeper than 40 eV only keep DFT's energies, and are marked so. A level's make-up is Löwdin's, in the free atoms' orbitals. Each spin has levels of its own, which only roughly stand for the ion's multiplets.", "dipole_and_polarisability": "ωB97M-V without its VV10 term, in PySCF, with all electrons in x2c-TZVPPall and diffuse functions. The polarisability is the electronic part alone, from the dipole in small static fields."}, "checks_against_measurements": ["On 1 measured peak cross section of a transition metal's compound, BEB on Hartree–Fock's levels is off by 0.30 Å² (2.0%), but that is too few to judge. BEB on G₀W₀'s levels is off by 9.7%.", "The rates, and the cross sections away from the peak, aren't checked.", "On 23 measured first photoelectron bands of transition metals' compounds (mostly closed shells), G₀W₀ is off by a mean of 0.25 eV (2.6%) and at most 0.7 eV, which passes the limit of 5% that was set beforehand. Their deeper levels aren't checked.", "On 16 measured polarisabilities (of hydrides, halides, three metallocenes and OsO4), ωB97M-V is off by a mean of 0.31 Å³ (3.6%), which passes the limit of 6% that was set beforehand, as do its trends. It had no case like this one, so this counts as unchecked."], "doubts": ["Some of these results are doubtful; see the notes after them."], "vertical_ionisation_energy_eV": {"ωB97M-V": 7.76, "PBE0-D3(BJ)": 7.99, "r²SCAN-D4": 8.08, "B2GP-PLYP-D3(BJ)": 8.1, "CCSD(T)": 7.94}, "Hartree–Fock_orbitals_[binding_eV,kinetic_eV,electrons]": [[7.5, 23.2, 1, "moved to the ionisation energy"], [10.0, 71.3, 2], [10.4, 74.8, 1], [10.5, 35.3, 1], [11.1, 69.7, 2], [11.6, 74.1, 1], [12.4, 64.5, 1], [12.6, 75.5, 1], [14.2, 29.0, 3], [14.2, 31.0, 1], [23.8, 33.4, 2], [61.2, 65.1, 3], [65.1, 64.7, 3], [99.0, 43.2, 1], [102.1, 43.0, 1], [304.0, 436.0, 2]], "BEB_cross_section_Å²": {"8 eV": 0.0349, "10 eV": 0.336, "12 eV": 0.96, "15 eV": 2.25, "20 eV": 4.4, "30 eV": 7.05, "50 eV": 9.01, "70 eV": 9.36, "100 eV": 9.09, "200 eV": 7.31, "500 eV": 4.37, "1000 eV": 2.67}, "its_peak": {"eV": 72, "Å²": 9.36}, "BEB_rate_coefficient_for_Maxwellian_electrons_m³_per_s": {"kT = 2 eV": {"value": 5.2e-16, "with_the_methods'_highest_and_lowest_ionisation_energies": [4.6e-16, 5.2e-16]}, "kT = 3 eV": {"value": 3.2e-15, "with_the_methods'_highest_and_lowest_ionisation_energies": [3e-15, 3.2e-15]}, "kT = 5 eV": {"value": 1.7e-14, "with_the_methods'_highest_and_lowest_ionisation_energies": [1.6e-14, 1.7e-14]}, "kT = 10 eV": {"value": 7.5e-14, "with_the_methods'_highest_and_lowest_ionisation_energies": [7.4e-14, 7.5e-14]}}, "on_G₀W₀'s_levels": {"G₀W₀_levels_[binding_eV,kinetic_eV,electrons,make-up]": [[7.9, 31.6, 1, "40% Rh 5s, 33% C 2p"], [8.3, 71.2, 2, "94% Rh 4d"], [8.6, 72.7, 1, "100% Rh 4d"], [9.1, 71.6, 2, "92% Rh 4d"], [9.6, 72.9, 1, "100% Rh 4d"], [10.0, 41.3, 1, "58% C 2p, 31% Rh 4d"], [10.3, 74.4, 1, "100% Rh 4d"], [10.9, 55.6, 1, "61% Rh 4d, 34% C 2p"], [13.4, 27.6, 4, "56% C 2p, 36% H 1s"], [21.1, 34.4, 2, "52% C 2s, 41% H 1s"], [54.6, 65.3, 3, "100% Rh 4p", "DFT's"], [56.1, 65.2, 3, "100% Rh 4p", "DFT's"], [88.7, 43.8, 2, "99% Rh 4s", "DFT's"], [278.5, 435.6, 2, "99% C 1s", "DFT's"]], "BEB_cross_section_Å²": {"8 eV": 0.0165, "10 eV": 0.643, "12 eV": 1.71, "15 eV": 3.41, "20 eV": 5.88, "30 eV": 8.86, "50 eV": 10.9, "70 eV": 11.3, "100 eV": 10.8, "200 eV": 8.63, "500 eV": 5.12, "1000 eV": 3.12}, "its_peak": {"eV": 69, "Å²": 11.3}, "BEB_rate_coefficient_for_Maxwellian_electrons_m³_per_s": {"kT = 2 eV": 8.3e-16, "kT = 3 eV": 4.9e-15, "kT = 5 eV": 2.4e-14, "kT = 10 eV": 9.8e-14}, "agreement": "Its first level, at 7.85 eV, is within 1% of ωB97M-V's vertical ionisation energy without its spin–orbit shift. Its peak is 20% above that on Hartree–Fock's levels, and its rate at kT = 3 eV is 51% above theirs."}, "in_ωB97M-V": {"dipole_moment_D": 2.03, "mean_polarisability_Å³": 8.3}, "atoms_in_ωB97X-D3(BJ)_Å": "Rh 0.000 0.000 0.000; C 0.811 -0.534 1.780; H 0.902 -1.623 1.852; H 1.810 -0.094 1.885; H 0.187 -0.180 2.609", "notes_on_the_results": {"doubts": ["The singlet of RhMe lies too close to its triplet to be sure of its spin.", "In the reference determinant of CCSD(T), RhMe⁺ at the neutral's structure is a mixture of spins (⟨S²⟩ is 0.99, against 0.75 for a pure doublet), which makes CCSD(T) and B2GP-PLYP-D3(BJ) less sure."]}, "run_times": ["ωB97X-D3(BJ) relaxations of a neutral species, with its vibrations, and its single points in four functionals and with spin–orbit coupling, and its ions at that structure, its Hartree–Fock orbitals and its dipole in small fields, in PySCF (5 atoms): 501 s on 4 vCPUs (AMD EPYC).", "ωB97X-D3(BJ) single points of a neutral and its cation, with the neutral's Hartree–Fock orbitals and G0W0 levels, in PySCF (5 atoms): 32 s on 4 vCPUs (AMD EPYC)."]}